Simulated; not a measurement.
{"formula": "Na3NpSb2Te6", "space_group": "C2/m", "property": "altermagnetism and spin splitting", "method": {"name": "r²SCAN+rVV10", "program": "dft", "known_error": "Its classing of a given order agreed with a second analysis for all 137 antiferromagnets in our tests, so it is as sure as the calculated order and structure."}, "notes": ["The remaining notes are on the crystal's structure and ground state.", "A partly filled 5f shell has several states in r²SCAN, and a calculation can end in one that is up to 0.1 eV per atom above the lowest, with another gap and another ranking of the magnetic orders.", "The moments on neptunium are the spins alone, without the orbital moment, which opposes the spin and is usually as large or larger. The real moments on neptunium, and their order, may be quite different, or they may vanish.", "Spin–orbit coupling, which is left out, splits the 5f bands of neptunium, and may change the band gap markedly.", "With moments on an open 5f shell, the gap in r²SCAN+rVV10 was typically one to two thirds of HSE06's in our tests, both without spin–orbit coupling, which may narrow them.", "r²SCAN+rVV10 can choose the wrong magnetic order, or give one to a crystal that really has none."], "structure": {"cell": {"a": 7.679, "b": 13.302, "c": 7.879, "beta": 108.93}, "sites": [["Na", "2a", 0, 0, 0], ["Na", "4g", 0, 0.3328, 0], ["Np", "2d", 0, 0.5, 0.5], ["Sb", "4h", 0, 0.1671, 0.5], ["Te", "4i", 0.2381, 0, 0.7377], ["Te", "8j", 0.2491, 0.3292, 0.7359]], "relaxed_in": "r²SCAN+rVV10", "starting_structure": "a calculated one from the Alexandria database"}, "values": {"is_altermagnet": false, "largest_spin_moment_within_a_sphere_μB": 3.84}, "ground_state": {"method": "r²SCAN+rVV10", "program": "dft", "energy_above_hull_meV_per_atom": null, "magnetic_order": "antiferromagnetic"}, "notes_on_the_results": {"notes": ["In the calculated order, spins are opposed in 2/3 of the Np–Np pairs at 7.68 Å and in all at 7.88 Å. The real crystal's pattern can be another.", "It isn't an altermagnet, since a translation takes one spin's atoms to the other's, which makes the two spins' bands the same at every k-point. None of the orders that were searched is one.", "The remaining notes are on the crystal's structure and ground state.", "The spins lie 7.7 Å or more apart and hardly couple, so they would be paramagnetic at all but the lowest temperatures.", "The f electrons can settle in several states here, and a plain start needn't reach the lowest. So after a first relaxation and search of the magnetic orders, the DFT code searched for it, on coarse settings and with no symmetry imposed. The r²SCAN+rVV10 structure and order were then found again, starting from that search's orbitals. A lower state may still exist, as in a larger cell. Each search of the orbitals was also tried with a negligible U, of 10⁻⁶ eV, which can change where it ends. The crystal isn't compared with competing phases, since their orbitals weren't searched in that way. The ground state wasn't run with spin–orbit coupling, since such a run can't be started from chosen orbitals here."]}}